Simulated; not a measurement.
{"formula": "HfSnSe3", "space_group": "P2_1/m", "property": "band gap under pressure", "method": {"name": "r²SCAN+rVV10, from cells of slightly less and more volume with the shape and atoms relaxed, at 0 K", "program": "dft", "known_error": "In our tests of r²SCAN on nine mostly stiff crystals without moments, the gap's dE/d ln V was on average 1.0 eV from the measured one and its dE/dP 7 meV per GPa, though a soft crystal's error per GPa can be many times that."}, "notes": ["Its molecules, chains or layers are only weakly bound to one another, so the modulus, and any slope per GPa, is rough.", "The slopes leave out spin–orbit coupling, which can change them."], "caution": "The crystal's structure or ground state is in some doubt; see the notes after the results.", "values": {"gap_slope_with_pressure_meV_per_GPa": -110, "gap_slope_with_log_volume_eV": 3.1, "least_direct_gap_slope_with_log_volume_eV": 3.03, "hydrostatic_bulk_modulus_GPa": 28.2}, "structure": {"cell": {"a": 7.398, "b": 3.824, "c": 9.493, "beta": 92.27}, "sites": [["Hf", "2e", 0.0688, 0.25, 0.1846], ["Sn", "2e", 0.4495, 0.25, 0.8005], ["Se", "2e", 0.0857, 0.25, 0.6723], ["Se", "2e", 0.3713, 0.25, 0.3446], ["Se", "2e", 0.7909, 0.25, 0.9845]], "relaxed_in": "r²SCAN+rVV10", "starting_structure": "a calculated one from the Alexandria database"}, "ground_state": {"method": "r²SCAN+rVV10", "program": "dft", "energy_above_hull_meV_per_atom": 81, "band_gap_eV": 0.15, "band_gap_with_spin_orbit_eV": 0.15, "magnetic_order": "none"}, "notes_on_the_results": {"notes": ["With 1% less and more volume (steps of 0.01 in ln V), and the shape and atoms relaxed, the pressure changes by +0.30 and −0.26 GPa, which is a bulk modulus of 28.2 GPa. Each 1% of volume changes a by 0.20%, b by 0.17% and c by 0.63%, and the angles too.", "The r²SCAN+rVV10 gap changes by −31 meV when squeezed and by +31 meV when stretched, so dE/d ln V is 3.10 eV and dE/dP is −109.7 meV per GPa.", "The least direct gap changes by −29 meV when squeezed and by +31 meV when stretched, so its dE/d ln V is 3.03 eV and its dE/dP is −107.5 meV per GPa.", "The remaining notes are on the crystal's structure and ground state.", "Another structure of this formula, one built by analogy with a form of HfSnS₃, in space group Pnma, lies 80 meV per atom below the crystal.", "In r²SCAN+rVV10, a gap as narrow as this crystal's is often half the real one, or less."]}, "run_times": {"this_property": ["r²SCAN+rVV10 relaxation in a fixed cell, 9 runs (10 atoms, 140 k-points): from 5 s (1 step) to 45 s (6 steps) on 16 vCPUs, summing to 3.8 min.", "r²SCAN+rVV10 single point with band energies, 3 runs (10 atoms, 96 k-points): from 14 s to 18 s (both of those: bands at 156 k-points) on 16 vCPUs (Intel Xeon), summing to 47 s.", "Together these used 73 vCPU-minutes."]}}